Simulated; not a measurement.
{"material": "amorphous SiO₂/largely crystalline HfO₂ with an oxide layer of 75% Ba and 25% Ag", "family": "dipole layers between amorphous silica and largely crystalline hafnia", "design": {"dopant": "Ba", "codopant": "Ag", "share": 25}, "added_cations_1e14_per_cm2": {"Ag": 1.81, "Ba": 5.44}, "method": "Learned potentials made this structure. NEP89 quenched the two films, and PET-MAD relaxed them, and then, with every mass set to 25 u, melted the middle of the stack at 5000 K, held it at 3200 K for 4.5 ps, cooled it to 1400 K in 9 ps and then to 100 K, and relaxed it. r²SCAN at 500 eV (PAW, Γ point, dipole correction) then relaxed it for up to 12 steps, towards 0.12 eV/Å. Atoms tagged 0 stayed where the potentials put them, and those tagged 2 moved as one body. The undoped stacks' and crystalline oxides' values were calculated beforehand in the DFT code, with the same PAW files. A threshold shift is the vacuum step of a blank, which is the same stack with a layer of HfO₂, less this stack's.", "check_against_measurements": "This method missed its check: for six elements, differences between mean shifts were 0.32 V off, where 0.25 was allowed and predicting no change gives 0.44. That supports a large change's direction, and not its size. The other quantities are unchecked. No measured shift was compared for Ag. No measured shift was compared for Ba.", "limits": "There is no silicon channel, gate metal or fixed charge, and the layer was put at the interface by hand. The potentials have no explicit long-range electrostatics. PET-MAD's energies favour large dipoles more than r²SCAN's do, so it probably exaggerates differences between layers. The slab's free faces can set its gap. The melt's height is fixed by an assumed volume for each oxide, which the added thickness mostly repeats.", "note": "This is one small glass. Its step scatters from glass to glass by 0.6 to 1.2 V, depending on the layer, so only the mean of many is a prediction. A state's shares are as the DFT code divides it among the atoms, and another division would give other shares.", "zero_of_the_shifts": "The blank only adds HfO₂ to HfO₂, which should shift nothing, yet its vacuum step lies 0.26 ± 0.05 V from that of the stack with no layer, for an unknown cause. So the zero of these shifts is unsure by about that much, and those from the blank were mostly more negative than the measured ones.", "threshold_shift_of_all_cells_V": {"mean": -1.365, "standard_error": 0.095, "cells": 126, "mean_from_the_stack_with_no_layer": -1.102}, "r2SCAN": {"vacuum_step_hafnia_less_silica_eV": 3.463, "slab_gap_eV": 0.406, "highest_filled_state_shares": {"O": 0.56, "Si": 0.0, "Hf": 0.02, "Ba": 0.04, "Ag": 0.38}, "lowest_empty_state_shares": {"O": 0.65, "Si": 0.27, "Hf": 0.0, "Ba": 0.08, "Ag": 0.0}, "threshold_shift_V": -5.055, "largest_force_left_eV_per_angstrom": 0.086, "dopants": {"Ag": {"effective_coordination_number": 2.61, "oxygen_bond_angstrom": 2.18, "share_of_its_oxygens_on_Si": 0.2, "share_of_its_oxygens_on_Hf": 0.8}, "Ba": {"effective_coordination_number": 4.39, "oxygen_bond_angstrom": 2.603, "share_of_its_oxygens_on_Si": 0.38, "share_of_its_oxygens_on_Hf": 0.62}}, "Si_O_Si_bridges": 46, "oxygens_on_one_Si": 4, "O_O_bonds": 0}, "structure_from_the_learned_potentials": {"cell_angstrom": [10.5, 10.5, 29.0], "elements": "O O O Si O O Si O O Si Si Si O O Si Si O Si O Si O Si Si Si O O Si O Si O O O Si Si O O Si O O Si O O Si O O O O O O O O O O Si O Si Si O O Si O O O O O O O O Si O O O O O O O Hf Hf Hf Hf Hf Hf O Hf O Hf O O O O Hf O Hf O O O Hf O O Hf O O O O O O Hf Hf O O O O Hf Hf O O O O O O O O O O Hf O O O O O Hf Hf Hf Hf O Hf O Hf O O O O O Hf O O Ba Ba Ba O O Ag Ag Ba Ba O O O Ba", "tags": "100100001000001110111101111100100010100001000010111100110001100001110101211222212111111212221122221122111111212121212111212221212211222212121221111111111111111", "positions_angstrom": [[0.289, 0.922, 12.356], [1.394, 6.51, 7.263], [8.62, 4.161, 5.006], [0.621, 8.005, 10.713], [8.257, 10.079, 8.545], [5.277, 7.773, 5.477], [3.845, 8.242, 6.045], [9.301, 0.424, 6.444], [4.741, 8.254, 10.083], [4.896, 7.31, 8.756], [1.675, 0.043, 8.631], [8.517, 4.153, 8.134], [9.757, 8.275, 7.177], [2.667, 0.768, 7.594], [8.711, 9.735, 10.071], [6.943, 2.509, 12.927], [5.567, 2.025, 12.109], [6.628, 7.547, 6.331], [4.325, 5.848, 9.332], [1.469, 1.45, 11.31], [4.121, 1.983, 9.777], [8.742, 8.101, 12.331], [4.367, 3.67, 6.048], [3.797, 8.14, 11.511], [10.297, 9.325, 10.19], [10.262, 7.463, 11.978], [7.156, 3.994, 10.46], [9.075, 9.548, 13.057], [2.022, 5.938, 5.88], [6.277, 7.185, 7.898], [8.01, 8.494, 10.894], [3.202, 4.806, 5.914], [3.911, 0.792, 6.584], [8.727, 9.536, 7.095], [6.427, 2.927, 9.435], [3.847, 7.892, 7.649], [9.201, 0.566, 12.44], [3.892, 2.138, 5.626], [4.679, 3.568, 7.638], [0.535, 7.675, 7.984], [0.061, 2.708, 6.174], [7.784, 3.343, 11.775], [7.195, 4.681, 5.676], [7.486, 8.92, 6.264], [1.434, 8.998, 8.227], [0.747, 5.16, 5.164], [4.09, 9.064, 12.72], [3.81, 9.864, 5.803], [0.345, 6.961, 9.446], [8.55, 0.582, 10.937], [6.199, 5.183, 10.989], [0.996, 2.816, 10.664], [7.202, 4.192, 7.214], [10.064, 4.243, 5.825], [8.105, 7.076, 13.321], [4.618, 5.411, 10.92], [5.148, 2.332, 8.566], [7.341, 6.294, 5.615], [0.371, 0.977, 8.43], [4.163, 2.37, 11.384], [1.973, 0.304, 10.203], [2.702, 7.331, 5.291], [9.688, 4.899, 7.277], [8.979, 2.593, 8.25], [5.714, 4.137, 5.198], [2.182, 8.096, 11.0], [3.868, 4.007, 11.241], [8.331, 4.738, 9.603], [9.943, 1.676, 7.299], [4.028, 6.522, 11.892], [5.21, 1.019, 7.58], [2.896, 1.712, 12.132], [9.975, 0.905, 23.994], [9.78, 0.811, 16.732], [2.993, 9.789, 20.358], [1.226, 3.298, 21.978], [2.978, 4.715, 22.46], [1.226, 2.053, 23.566], [8.231, 7.297, 23.569], [10.27, 5.682, 17.659], [6.478, 4.716, 22.459], [8.416, 3.56, 19.796], [5.638, 2.246, 18.446], [8.098, 8.291, 19.717], [9.782, 7.171, 19.414], [2.67, 0.441, 18.654], [8.276, 4.886, 18.243], [8.237, 8.547, 21.987], [9.992, 2.817, 18.649], [1.227, 5.826, 22.179], [9.978, 9.961, 22.472], [1.229, 8.547, 21.986], [1.233, 3.251, 19.784], [6.526, 4.384, 20.25], [9.981, 8.594, 23.949], [2.977, 8.596, 23.942], [8.227, 2.05, 23.564], [2.975, 3.348, 23.935], [2.882, 7.308, 20.19], [6.382, 5.975, 18.206], [9.976, 3.346, 23.94], [4.726, 0.577, 22.176], [4.535, 7.194, 18.151], [6.384, 9.76, 20.264], [4.557, 9.936, 18.35], [2.967, 4.579, 20.376], [4.668, 8.44, 19.842], [2.972, 5.943, 18.761], [4.729, 5.83, 22.171], [4.549, 4.66, 18.318], [6.474, 3.347, 23.93], [1.02, 1.262, 19.662], [2.975, 9.964, 22.468], [6.444, 0.414, 18.434], [2.982, 6.153, 23.988], [8.245, 9.818, 18.384], [8.229, 0.574, 22.18], [10.105, 4.493, 20.424], [9.965, 6.807, 16.104], [9.908, 9.636, 20.349], [2.976, 0.907, 23.991], [1.54, 4.505, 18.19], [1.225, 0.575, 22.181], [4.724, 3.303, 21.976], [6.476, 9.964, 22.468], [3.146, 2.249, 19.43], [6.478, 6.153, 23.987], [6.13, 5.245, 16.352], [8.233, 3.298, 21.978], [8.229, 5.826, 22.176], [9.823, 0.676, 18.7], [4.728, 3.381, 19.824], [4.725, 2.053, 23.56], [4.73, 7.3, 23.566], [9.978, 6.151, 23.992], [9.978, 4.713, 22.464], [7.982, 1.637, 19.308], [1.229, 7.298, 23.57], [6.413, 0.331, 16.439], [6.48, 8.595, 23.94], [1.092, 9.671, 18.288], [4.728, 8.552, 21.984], [6.474, 0.907, 23.988], [0.998, 8.296, 19.743], [6.518, 3.238, 14.247], [1.399, 6.989, 18.084], [10.329, 5.538, 14.124], [4.307, 9.596, 15.654], [8.23, 2.796, 16.298], [10.365, 4.178, 16.125], [8.16, 1.436, 13.34], [6.928, 6.096, 14.732], [1.153, 2.392, 16.456], [8.666, 9.054, 15.99], [1.821, 4.336, 9.147], [2.883, 1.049, 16.697], [6.366, 7.178, 20.048], [7.504, 7.523, 17.801], [4.6, 3.124, 16.173]]}, "structure_after_r2SCAN": {"cell_angstrom": [10.5, 10.5, 29.0], "elements": "O O O Si O O Si O O Si Si Si O O Si Si O Si O Si O Si Si Si O O Si O Si O O O Si Si O O Si O O Si O O Si O O O O O O O O O O Si O Si Si O O Si O O O O O O O O Si O O O O O O O Hf Hf Hf Hf Hf Hf O Hf O Hf O O O O Hf O Hf O O O Hf O O Hf O O O O O O Hf Hf O O O O Hf Hf O O O O O O O O O O Hf O O O O O Hf Hf Hf Hf O Hf O Hf O O O O O Hf O O Ba Ba Ba O O Ag Ag Ba Ba O O O Ba", "tags": "100100001000001110111101111100100010100001000010111100110001100001110101211222212111111212221122221122111111212121212111212221212211222212121221111111111111111", "positions_angstrom": [[0.259, 0.878, 12.337], [1.394, 6.51, 7.263], [8.62, 4.161, 5.006], [0.556, 7.965, 10.712], [8.257, 10.079, 8.545], [5.277, 7.773, 5.477], [3.845, 8.242, 6.045], [9.301, 0.424, 6.444], [4.713, 8.264, 10.051], [4.896, 7.31, 8.756], [1.675, 0.043, 8.631], [8.517, 4.153, 8.134], [9.757, 8.275, 7.177], [2.667, 0.768, 7.594], [8.698, 9.717, 10.072], [6.889, 2.432, 12.897], [5.572, 1.936, 11.966], [6.628, 7.547, 6.331], [4.35, 5.841, 9.32], [1.438, 1.416, 11.314], [4.083, 2.004, 9.737], [8.649, 8.034, 12.276], [4.367, 3.67, 6.048], [3.746, 8.134, 11.464], [10.286, 9.301, 10.16], [10.175, 7.397, 11.928], [7.162, 3.958, 10.465], [9.028, 9.48, 12.976], [2.022, 5.938, 5.88], [6.277, 7.185, 7.898], [7.974, 8.456, 10.806], [3.202, 4.806, 5.914], [3.911, 0.792, 6.584], [8.727, 9.536, 7.095], [6.441, 2.911, 9.4], [3.847, 7.892, 7.649], [9.166, 0.518, 12.441], [3.892, 2.138, 5.626], [4.679, 3.568, 7.638], [0.535, 7.675, 7.984], [0.061, 2.708, 6.174], [7.769, 3.282, 11.762], [7.195, 4.681, 5.676], [7.486, 8.92, 6.264], [1.434, 8.998, 8.227], [0.747, 5.16, 5.164], [3.963, 9.114, 12.624], [3.81, 9.864, 5.803], [0.287, 6.94, 9.411], [8.547, 0.566, 10.918], [6.217, 5.165, 10.963], [0.959, 2.762, 10.622], [7.202, 4.192, 7.214], [10.064, 4.243, 5.825], [7.915, 7.007, 13.168], [4.643, 5.4, 10.921], [5.148, 2.332, 8.566], [7.341, 6.294, 5.615], [0.371, 0.977, 8.43], [4.146, 2.343, 11.358], [1.967, 0.276, 10.2], [2.702, 7.331, 5.291], [9.688, 4.899, 7.277], [8.979, 2.593, 8.25], [5.714, 4.137, 5.198], [2.134, 7.98, 10.922], [3.881, 3.999, 11.244], [8.335, 4.721, 9.604], [9.943, 1.676, 7.299], [4.026, 6.526, 11.851], [5.21, 1.019, 7.58], [2.863, 1.722, 12.103], [9.707, 0.837, 23.841], [9.538, 0.736, 16.601], [2.702, 9.721, 20.182], [0.958, 3.23, 21.825], [2.711, 4.647, 22.306], [0.958, 1.984, 23.413], [7.964, 7.229, 23.416], [10.018, 5.644, 17.596], [6.21, 4.648, 22.306], [8.152, 3.499, 19.672], [5.403, 2.185, 18.336], [7.849, 8.228, 19.6], [9.531, 7.112, 19.268], [2.406, 0.389, 18.501], [8.022, 4.826, 18.109], [7.969, 8.478, 21.834], [9.745, 2.747, 18.509], [0.96, 5.758, 22.026], [9.711, 9.893, 22.319], [0.962, 8.479, 21.833], [0.976, 3.199, 19.637], [6.259, 4.328, 20.078], [9.714, 8.526, 23.796], [2.709, 8.527, 23.789], [7.959, 1.982, 23.411], [2.708, 3.28, 23.781], [2.647, 7.239, 20.055], [6.136, 5.912, 18.085], [9.708, 3.278, 23.786], [4.459, 0.509, 22.022], [4.267, 7.171, 17.964], [6.131, 9.694, 20.12], [4.319, 9.906, 18.242], [2.704, 4.512, 20.217], [4.409, 8.377, 19.705], [2.716, 5.9, 18.614], [4.461, 5.762, 22.018], [4.303, 4.621, 18.175], [6.207, 3.279, 23.777], [0.795, 1.209, 19.542], [2.708, 9.896, 22.315], [6.211, 0.353, 18.332], [2.714, 6.085, 23.834], [8.002, 9.754, 18.27], [7.962, 0.505, 22.027], [9.839, 4.45, 20.252], [9.747, 6.719, 15.979], [9.656, 9.573, 20.198], [2.709, 0.839, 23.837], [1.261, 4.481, 18.044], [0.957, 0.507, 22.028], [4.457, 3.235, 21.823], [6.209, 9.896, 22.314], [2.879, 2.261, 19.093], [6.211, 6.085, 23.834], [5.887, 5.172, 16.204], [7.965, 3.23, 21.825], [7.962, 5.758, 22.022], [9.596, 0.61, 18.574], [4.454, 3.337, 19.687], [4.458, 1.985, 23.407], [4.462, 7.231, 23.412], [9.71, 6.083, 23.838], [9.711, 4.645, 22.311], [7.74, 1.585, 19.141], [0.961, 7.23, 23.417], [6.182, 0.252, 16.332], [6.212, 8.527, 23.786], [0.823, 9.627, 18.138], [4.46, 8.484, 21.83], [6.207, 0.838, 23.835], [0.763, 8.261, 19.616], [6.339, 3.156, 14.149], [1.145, 6.966, 17.96], [10.122, 5.382, 14.098], [4.132, 9.367, 15.732], [7.974, 2.724, 16.283], [10.091, 4.09, 16.008], [8.112, 1.378, 13.315], [6.774, 6.071, 14.663], [0.905, 2.285, 16.254], [8.46, 8.982, 15.937], [1.766, 4.503, 9.372], [2.652, 0.9, 16.508], [6.096, 7.11, 19.888], [7.261, 7.452, 17.656], [4.312, 2.974, 16.149]]}, "run_times": ["melt and quench of 2 cells with the learned potential PET-MAD, 64 runs (159 atoms): 2,078 to 5,082 s each on 4 vCPUs (AMD EPYC, Intel Xeon).", "r²SCAN relaxation, 126 runs (159 atoms): 127 to 819 s each on 16 vCPUs (AMD EPYC, Intel Xeon).", "HSE06 single point, 4 runs (159 atoms): 568 to 1,014 s each on 16 vCPUs (AMD EPYC, Intel Xeon)."]}